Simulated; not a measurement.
{"film": "amorphous InGaZnO₄ of low density (5.24 g/cm³)", "defect": "one H in an oxygen vacancy", "method": "Plane-wave PAW DFT in VASP 6.6.1, with the potentials In_d, Ga_d_GW, Zn, O and H, at 450 eV, in a periodic amorphous cell of about 72 metal atoms, made self-consistent at the one k-point (¼, ¼, ¼). Each run begins with a rough one in PBEsol, which in a charged cell gives a BRMIX warning, as it starts from neutral atoms. Every run is a single point at a structure that r²SCAN relaxed in our DFT code, in a cell that a learned potential had quenched. A defect's structure is a minimum from a search about one site. It needn't be the lowest there, nor its charge the stable one. The cell has one defect for about 100 O, and a uniform background cancels any charge. Its O are matched to the perfect film's by the least movement, which also names any vacant site, and a distance from the defect is from the nearest of that site and its H. r²SCAN and LAK are meta-GGAs, and HSE06 is a screened hybrid. A shift is a core electron's binding energy, as XPS sees it, less its element's mean in the perfect cell. An initial-state shift has no hole, and is that of the depth of r²SCAN's 1s level, for the metals too. A shift with the hole comes from the cost in total energy of taking an electron from one atom's O 1s, In 3d, Ga 2p or Zn 2p shell and out of the cell, while the valence electrons relax, without spin, and the atoms and the other core electrons are held. That cost less the 1s level's depth is set against its mean over eight O, or two atoms of that metal, drawn at random from the perfect cell, and the difference is added to the initial-state shift. A defect's cell is aligned with the perfect one on the levels of the half of the atoms that lie furthest from the defect. The atoms described are any hydroxyl's O, the nearest metal to any H on metal and, where electrons are trapped, the nearby metal or pair of metals whose spheres gain most s electrons in r²SCAN. Beside an H, those must also match the metals that hold the electrons in our DFT code. If that leaves no O or no metal, the most changed one is added, which is that within 4 Å whose 1s level the defect moves most, up or down. In, Ga and Zn count as bonded to O within 2.65, 2.35 and 2.5 Å, and to H within 2.45, 2.2 and 2.25, and H to O within 1.3.", "film's_making": "The film is modelled by 8 cubic, periodic and stoichiometric cells of 168 atoms, with no surface and no hydrogen of their own. A learned potential cooled each from a melt, at 10 K/ps from 1,900 to 700 K, in a swollen box that it then released, which left it less dense, with wider voids. r²SCAN relaxed the cells to zero pressure, though a cube keeps a shear stress of about 1 GPa, and aged them: it put a vacancy (neutral, and +2) or a proton at each O, or a hydride beside each metal atom, relaxed, undid that and relaxed again, and kept any form that was over 0.04 eV lower with no O–O or metal–metal bond. A wider search can still find lower ones. A sputtered or ALD film isn't made so, and its structure may differ.", "known_errors": "An initial-state shift can have the wrong sign beside a defect: in our first 450 or so defects, r²SCAN's hole added 0.4 to 1.0 eV at a hydroxyl, and took 0.3 to 1.0 eV from a metal with trapped electrons, 0.2 ± 0.1 from a hydride's metal and 0.1 ± 0.2 from an O beside a vacancy. Beside a charged defect that was alone, with no free carriers, the shifts would be roughly 0.2 eV higher for each positive charge and lower for each negative one, which can be 100% of them, and that isn't added. The few drawn atoms leave the zero of the shifts with a hole unsure by about 0.04 eV, or 8% of a shift of 0.5 eV. In five defects' cells, a cutoff of 600 eV or four k-points moved r²SCAN's shifts by at most 0.01 eV, or 2% of their mean size. Between gases, such shifts were within about 5% of those of PySCF with all electrons, though each metal had only two or three gases. No larger cell was tried, and no second code has repeated a film.", "lab_check": "Against hydroxyls' measured O 1s shifts in eight crystalline hydroxides and oxyhydroxides, r²SCAN's were 14% (0.16 eV) off on average, mostly too small, which passes our bar of 25%. LAK's and HSE06's were 12% off. In amorphous InGaZnO₄, ZnGa₂O₄ and ZnAl₂O₄, seven separations of O 1s from a metal's line, less the same in that metal's own oxide, were 92% (0.23 eV) off in r²SCAN, which misses that bar, though the sources themselves scatter by 0.1 to 0.3 eV. The shifts of metal–metal bonds in GaSe and InSe had the right sign and were 33% too small, but are too few for a test. No shift at a vacancy or a hydride was checked.", "series": "XPS shifts: single H atoms in oxygen vacancies in amorphous InGaZnO₄ of low density (5.24 g/cm³)", "cell": {"name": "cell 3, site 156", "atoms_with_no_defect": "In24 Ga24 Zn24 O96", "side_Å": 13.47, "film's_density_g/cm³": 5.24}, "charge": "−1", "hydrogen_is": "H on metal", "metals_about_the_vacant_site_in_the_perfect_film": "Ga2Zn", "atoms_within_4_Å_of_the_defect_or_described_below,_by_their_numbers_in_this_cell,_xyz_in_Å": "the vacant site: -1.44 1.15 -0.98; H 167: 0.00 0.00 0.00; Ga 31: -0.76 0.18 -1.79; Ga 27: -2.83 1.52 -1.01; Zn 61: -0.72 1.30 0.73; O 103: -2.58 1.98 0.86; O 127: -1.06 -1.71 -1.52; Ga 45: -0.61 -2.46 0.06; O 150: -1.11 -1.60 1.64; O 152: 0.88 2.44 0.24; O 92: 1.05 0.62 -2.30; O 77: -0.03 1.18 2.55; O 76: -4.20 0.23 -1.10; O 120: -3.52 2.97 -1.94; O 113: 1.22 -2.73 0.18; Zn 64: 1.81 1.56 1.86; O 73: -1.02 -0.24 -3.67; In 6: 0.22 -0.81 3.02; In 9: 2.36 1.71 -1.18; O 83: 3.02 0.72 0.65; In 13: 2.95 -1.49 0.73; O 98: 2.22 -1.12 2.71; O 160: -0.85 4.78 -0.57; Ga 40: 0.81 4.13 -0.43; In 18: -2.39 4.72 -2.02", "about_this_form": ["A wider search in r²SCAN has since found a lower form at this site and charge.", "Its H is bonded as at charge +1, and metals nearby trap the two further electrons. Except in Ga-rich films with no In, such forms nearly always lie over their site's form at +1 in HSE06, even with the Fermi level at the conduction edge."], "atoms": [{"line": "O 1s of atom 92", "is": "the most changed O within 4 Å", "neighbours_(and_how_many_O_each_metal_has)": "Ga at 1.94 Å (3 O), Zn at 1.95 Å (4 O), In at 2.04 Å (5 O)", "from_the_defect_Å": 2.61, "in_the_perfect_film": "Ga at 1.87 Å (4 O), Zn at 1.96 Å (4 O), In at 2.04 Å (5 O)", "moved_from_there_Å": 0.32, "initial-state_shift_in_r²SCAN_eV": -0.27, "of_which_the_change_from_the_perfect_film_eV": -0.27, "shift_with_the_hole_eV": {"r²SCAN": -0.46, "LAK": -0.48, "HSE06": -0.5}}, {"line": "Zn 2p of atom 61", "is": "the nearest metal to an H on metal", "neighbours": "O at 1.95, 1.99 and 2.03 Å; H at 1.65 Å; nearest metal Ga at 2.74 Å", "from_the_defect_Å": 1.65, "in_the_perfect_film": "O at 1.92, 1.95, 2.00 and 2.01 Å; nearest metal Ga at 2.83 Å", "moved_from_there_Å": 0.44, "initial-state_shift_in_r²SCAN_eV": 0.47, "of_which_the_change_from_the_perfect_film_eV": 0.26, "shift_with_the_hole_eV": {"r²SCAN": 0.03, "LAK": -0.01, "HSE06": -0.04}}, {"line": "Ga 2p of atom 27", "is": "a metal with a share of the trapped electrons", "neighbours": "O at 1.86, 1.89 and 1.95 Å; nearest metal Ga at 2.58 Å", "from_the_defect_Å": 1.44, "in_the_perfect_film": "O at 1.82, 1.83, 1.87 and 1.88 Å; nearest metal Zn at 2.83 Å", "moved_from_there_Å": 0.49, "s_electrons_gained_in_r²SCAN": 0.11, "initial-state_shift_in_r²SCAN_eV": 0.08, "of_which_the_change_from_the_perfect_film_eV": -0.05, "shift_with_the_hole_eV": {"r²SCAN": -0.41, "LAK": -0.41, "HSE06": -0.44}}], "other_atoms_within_4_Å": {"columns": "the atom (and its neighbours), its distance from the defect in Å, its initial-state shift in r²SCAN, and the change in that from the perfect film, in eV", "rows": ["Ga 31 (3 O and 1 H, was 4 O) 1.43 0.02 0.16", "O 103 (InGaZn) 2.32 0.53 -0.10", "O 127 (InGa2) 2.52 -0.18 -0.22", "Ga 45 (4 O) 2.53 -0.05 -0.07", "O 150 (InGa2) 2.55 0.02 -0.15", "O 152 (InGaZn2) 2.61 -0.12 -0.09", "O 77 (InZn3) 2.81 0.10 -0.23", "O 76 (InGa2) 2.92 0.22 -0.07", "O 120 (In2Ga) 2.93 -0.30 -0.12", "O 113 (InGa2) 3.00 0.17 0.05", "Zn 64 (4 O) 3.02 0.03 -0.09", "O 73 (In2GaZn) 3.05 -0.38 -0.17", "In 6 (4 O) 3.14 -0.08 -0.06", "In 9 (5 O) 3.14 0.22 0.02", "O 83 (In2Zn2) 3.17 -0.08 -0.08", "In 13 (6 O) 3.39 -0.35 0.04", "O 98 (In2Zn) 3.68 -0.23 -0.01", "O 160 (In2Ga) 3.69 0.24 -0.07", "Ga 40 (4 O) 3.77 -0.19 -0.12", "In 18 (5 O) 3.83 -0.08 0.04"]}, "initial-state_shifts_in_r²SCAN_of_the_cell's_95_O": {"mean_change_from_the_perfect_film_of_the_13_within_4_Å_eV": -0.12, "greatest_eV": {"here": 1.13, "at_the_same_sites_in_the_perfect_film": 1.15}, "number_over_+0.8_eV": {"here": 4, "at_the_same_sites_in_the_perfect_film": 4}}, "rough_addition_to_the_shifts_beside_the_defect_if_it_were_alone,_with_no_background_or_free_carriers,_as_a_point_charge_in_the_film's_calculated_static_permittivity_eV": -0.25, "mean_seconds_for_one_hole_on_16_vCPUs,_with_the_last_two_starting_from_r²SCAN's_orbitals": {"the start in PBEsol": 357, "r²SCAN": 595, "LAK": 647, "HSE06": 3427}, "run_times": ["r²SCAN ground state, with core levels and field gradients, in VASP, 2 runs (168 atoms): 896 to 925 s each on 16 vCPUs (AMD EPYC, Intel Xeon).", "single points with a core hole in r²SCAN, then LAK, then HSE06, in VASP, 3 runs (168 atoms): 4,612 to 5,296 s each on 16 vCPUs (AMD EPYC).", "LAK ground state, with core levels and field gradients, in VASP (168 atoms): 867 s on 16 vCPUs (Intel Xeon).", "HSE06 ground state, with core levels and field gradients, in VASP (168 atoms): 4,464 s on 16 vCPUs (AMD EPYC)."]}